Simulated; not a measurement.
{"formula": "C14H10O5", "space_group": "P-1", "property": "spin–orbit splittings at the band edges", "method": {"name": "r²SCAN with spin–orbit coupling", "program": "dft", "known_error": "In our tests on 11 semiconductors with no atom heavier than tellurium, r²SCAN's split-off energies were typically 5% under the measured ones (in Carrier and Wei, arXiv:cond-mat/0403409), while its gaps are usually too narrow, and its spin splittings have had only one test against measurement (Sakano et al., arXiv:1205.3005)."}, "notes": ["The bands, and so the gap, were made self-consistent with spin–orbit coupling, with no atom moved.", "The crystal has an inversion, which with time reversal keeps every level twofold, so no band's spins are split.", "Coordinates of k are in the reciprocal axes of the conventional cell.", "The remaining notes are on the crystal's structure and ground state.", "In a crystal of molecules, the gap in r²SCAN+rVV10 was typically 35 to 45% narrower than by G₀W₀ in our tests."], "values": {"r²SCAN_gap_without_the_coupling_eV": 3.21, "r²SCAN_gap_with_the_coupling_eV": 3.21, "valence_top_at": "zone-boundary point k = (0.5, 0, 0)", "conduction_bottom_at": "zone-boundary point k = (0.5, 0.5, 0)", "valence_spin_splitting_meV": 0, "valence_spin_splitting_coefficient_α_eV_Å": 0, "conduction_spin_splitting_meV": 0, "conduction_spin_splitting_coefficient_α_eV_Å": 0}, "structure": {"cell": {"a": 5.272, "b": 6.335, "c": 16.524, "alpha": 87.77, "beta": 83.07, "gamma": 79.78}, "sites": [["C", "2i", -0.0032, 0.2456, 0.0629], ["C", "2i", -0.0021, 0.0398, 0.1075], ["C", "2i", -0.0077, 0.6559, 0.1927], ["C", "2i", 0.159, 0.389, 0.2853], ["C", "2i", 0.2285, 0.1865, 0.8004], ["C", "2i", 0.2256, 0.9944, 0.843], ["C", "2i", 0.2178, 0.8786, 0.1005], ["C", "2i", 0.2065, 0.1684, 0.3007], ["C", "2i", 0.2162, 0.6858, 0.1429], ["C", "2i", 0.2733, 0.8765, 0.5607], ["C", "2i", 0.2822, 0.5264, 0.3244], ["C", "2i", 0.3882, 0.0866, 0.3526], ["C", "2i", 0.466, 0.4422, 0.3755], ["C", "2i", 0.4763, 0.7791, 0.6112], ["H", "2i", 0.0251, 0.8172, 0.4926], ["H", "2i", 0.1004, 0.0667, 0.2717], ["H", "2i", 0.205, 0.4097, 0.9904], ["H", "2i", 0.23, 0.6979, 0.3149], ["H", "2i", 0.399, 0.2177, 0.7619], ["H", "2i", 0.395, 0.8687, 0.8379], ["H", "2i", 0.3853, 0.5594, 0.1369], ["H", "2i", 0.3891, 0.903, 0.0607], ["H", "2i", 0.4309, 0.9164, 0.3662], ["H", "2i", 0.4344, 0.4529, 0.5945], ["O", "2i", 0.022, 0.5364, 0.7665], ["O", "2i", 0.1725, 0.7395, 0.5225], ["O", "2i", 0.2007, 0.6159, 0.9363], ["O", "2i", 0.2035, 0.0734, 0.5562], ["O", "2i", 0.2211, 0.2687, 0.0227]], "relaxed_in": "r²SCAN+rVV10", "starting_structure": "a measured one from the Crystallography Open Database"}, "ground_state": {"method": "r²SCAN+rVV10", "program": "dft", "energy_above_hull_meV_per_atom": 205, "magnetic_order": "none"}, "notes_on_the_results": {"notes": ["Without the coupling, neither edge is a threefold level that lies clear of the other bands, so no split-off energy is given."]}, "run_times": {"this_property": ["r²SCAN single point, 2 runs (58 atoms): 5 s (24 k-points) and 30 s (84 k-points) on 16 vCPUs.", "r²SCAN single point with band energies, 2 runs (58 atoms, 24 k-points): 34 s (bands at 53 k-points) and 44 s (bands at 76 k-points) on 16 vCPUs (Intel Xeon).", "r²SCAN+SOC single point with band energies (58 atoms, 24 k-points, with a search for the band edges over many further k-points): 57 s on 16 vCPUs (Intel Xeon).", "Together these used 45 vCPU-minutes."]}}